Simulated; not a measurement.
{"formula": "Zr4NS5", "space_group": "C2/m", "property": "Bader charges", "method": {"name": "r²SCAN, with Bader's analysis of the density", "program": "our DFT code", "known_error": "In our tests on over 100 crystals, our DFT code's and VASP's mean charges of an element differed by 0.01 e in the median, and by about 0.3 e at most, in perchlorates, where our DFT code's match a calculation with all the electrons."}, "notes": ["Sites are numbered by element in the order of the structure's list, and are given only where an element's atoms differ by 0.05 e or more.", "A Bader charge is not an oxidation state: in a salt it's usually smaller, and in an alloy it also counts how the atoms share the space.", "Our own script averages the atoms' charges, and gives any maximum of the density on a bond between two like atoms of a non-metal or metalloid to those atoms.", "Electrons between the atoms, as in an electride, count as an atom's unless the density has a maximum there."], "structure": {"cell": {"a": 15.604, "b": 3.537, "c": 7.102, "beta": 102.8}, "sites": [["Zr", "4i", 0.1511, 0, 0.0789], ["Zr", "4i", 0.4992, 0, 0.2255], ["N", "2a", 0, 0, 0], ["S", "2c", 0, 0, 0.5], ["S", "4i", 0.3298, 0, 0.1734], ["S", "4i", 0.3358, 0, 0.6647]], "relaxed_in": "r²SCAN", "starting_structure": "a calculated one from the Alexandria database"}, "values": {"mean_charges_e": {"Zr": 1.97, "N": -2.0, "S": -1.17}, "charges_of_unlike_sites_e": {"Zr1": 2.01, "Zr2": 1.92, "S1": -1.24, "S2": -1.22, "S3": -1.1}, "mean_basin_volumes_Å3": {"Zr": 12.7, "N": 14.2, "S": 25.2}}, "ground_state": {"method": "r²SCAN", "program": "our DFT code", "energy_above_hull_meV_per_atom": 101, "magnetic_order": "none"}, "run_times": {"this_property": ["Our DFT code, r²SCAN single point with Bader charges (10 atoms, 576 k-points): 15 s on 16 vCPUs (Intel Xeon)."]}}